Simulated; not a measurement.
{"formula": "Rh2Sb", "space_group": "Pnma", "property": "a calculation that gave no result", "of": {"calculation": "a search for hops in a learned potential", "settings": {"ion": "Rh", "by": "vacancy"}}, "method": {"name": "a search for hops in a learned potential, for the crystal as relaxed in r²SCAN", "program": "UPET 0.3.1, and the DFT code"}, "structure": {"cell": {"a": 5.803, "b": 4.171, "c": 7.971}, "sites": [["Rh", "4c", 0.04, 0.25, 0.1987], ["Rh", "4c", 0.1583, 0.25, 0.5691], ["Sb", "4c", 0.2171, 0.25, 0.8917]], "relaxed_in": "r²SCAN", "starting_structure": "a measured one from the Crystallography Open Database"}, "ground_state": {"method": "r²SCAN", "program": "dft", "energy_above_hull_meV_per_atom": 4, "magnetic_order": "none"}, "notes_on_the_results": {"notes": ["No barrier is given for Rh by vacancies, since the lowest path that was found between Rh's own sites needs a hop of 2.91 Å, while Sb's lie 2.58 Å from them, so that a cycle of jumps through those, which isn't tried, may be lower. So DFT had no sound path to calculate. The search ran in the learned potential PET-MAD, in a supercell of 48 atoms that repeats every 9.9 Å, with the crystal's lattice held. The vacancy and its saddles were then relaxed again in a cell of 288 atoms (16.7 Å), whose energies are given. The vacancy is lowest at Rh1. It is 0.02 eV higher at Rh2. Energies are counted from the vacancy's lowest form. The vacancy's lowest hops are one from Rh1 to Rh2, of 2.91 Å, with its saddle at 1.19 eV; one from Rh1 to Rh2, of 3.02 Å, at 1.59 eV; one from Rh1 to Rh1, of 3.01 Å in the ac plane, at 1.60 eV; one from Rh1 to Rh2, of 3.08 Å in the ac plane, at 1.65 eV; one from Rh1 to Rh2, of 3.03 Å in the ac plane, at 1.76 eV. Of 11 candidate hops, 6 were followed to a saddle. As the potential relaxes them, without DFT, the hops that it followed to a saddle cross the crystal along b at 1.19 eV, which fails a check and may be far off. That figure doesn't count as a value. Every barrier, place, length and energy here, but the perfect crystal's, comes from structures that the learned potential relaxed and DFT didn't. Within one search, any second potential only recalculates the energies, with no atom moved, and its figures aren't given here."]}, "run_times": {"this_calculation": ["The learned potential PET-MAD, relaxations and nudged elastic bands for a vacancy's hops, then single points of the smaller cell in PET-OMat (47 atoms, at least 6 paths, minima and saddles relaxed again with 287 atoms): 3.5 min on 16 vCPUs (AMD EPYC)."]}}